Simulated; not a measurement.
{"formula": "NiW3(PO4)6", "space_group": "P1", "property": "infrared spectrum", "method": {"name": "r²SCAN+U (U = 2.4 eV on Ni and 3 eV on W), from the harmonic vibrations at Γ and the Born charges, with those charges from Berry phases, and with the electronic permittivity in HSE06", "program": "dft", "known_error": "In our tests of r²SCAN on 200 measured infrared and Raman lines of 41 crystals, half of the frequencies were within 1.6% and nine in ten within 7%, soft ones worst, but no intensity was compared with a measurement; none of those tests was on a magnet."}, "notes": ["In our tests HSE06's electronic permittivity was 5% below the measured one in MnO, and 7 to 25% below PBEsol+U's in four oxides.", "By symmetry, the optical modes are 99A, seen in both Raman and infrared spectra.", "Only a few kinds of bond are examined in naming a mode's motion, so it may also stretch others.", "The lines are at their harmonic, transverse frequencies. Stability away from Γ wasn't calculated. Intensities are areas, averaged over directions and for a mole of the formula as it's written. A relative one has the largest as 100. Only the main shares of the kinetic energy are given.", "The values leave out spin–orbit coupling.", "The remaining notes are on the crystal's structure and ground state.", "The gap in r²SCAN+U may be too narrow, but a U on Mo or W can also open a gap in a crystal that is really a metal.", "The magnetic orders were compared without spin–orbit coupling, which is strong on W, and can change which is lowest.", "r²SCAN+U can choose the wrong magnetic order, or give one to a crystal that really has none.", "With a U, an order of the d orbitals can distort a crystal far more than it really does."], "caution": "The crystal's structure or ground state is in some doubt; see the notes after the results.", "structure": {"cell": {"a": 8.525, "b": 8.54, "c": 8.804, "alpha": 90.23, "beta": 118.53, "gamma": 119.93}, "sites": [["Ni", "1a", 0, 0, 0], ["W", "1a", 0.0025, 0.5053, 0.4963], ["W", "1a", 0.4221, 0.7126, 0.1411], ["W", "1a", 0.4276, 0.2123, 0.6481], ["P", "1a", 0.2086, 0.3844, 0.3141], ["P", "1a", 0.2123, 0.3237, 0.8211], ["P", "1a", 0.4906, 0.1113, 0.311], ["P", "1a", 0.4957, 0.8892, 0.8198], ["P", "1a", 0.9284, 0.8236, 0.3158], ["P", "1a", 0.9356, 0.6071, 0.8288], ["O", "1a", 0.0416, 0.2105, 0.1546], ["O", "1a", 0.0464, 0.1642, 0.8378], ["O", "1a", 0.0938, 0.4595, 0.3538], ["O", "1a", 0.1016, 0.5891, 0.9924], ["O", "1a", 0.1198, 0.3749, 0.6494], ["O", "1a", 0.1376, 0.989, 0.5017], ["O", "1a", 0.2818, 0.7511, 0.6348], ["O", "1a", 0.326, 0.1236, 0.1552], ["O", "1a", 0.3353, 0.3474, 0.4927], ["O", "1a", 0.3651, 0.281, 0.8062], ["O", "1a", 0.3735, 0.5112, 0.9881], ["O", "1a", 0.3869, 0.5544, 0.3025], ["O", "1a", 0.4496, 0.8606, 0.9699], ["O", "1a", 0.4559, 0.9115, 0.2783], ["O", "1a", 0.492, 0.1414, 0.488], ["O", "1a", 0.5277, 0.0861, 0.8005], ["O", "1a", 0.6751, 0.8813, 0.8463], ["O", "1a", 0.7102, 0.4386, 0.7875], ["O", "1a", 0.7192, 0.2543, 0.3582], ["O", "1a", 0.7412, 0.8335, 0.2858], ["O", "1a", 0.8787, 0.6311, 0.3488], ["O", "1a", 0.9277, 0.5435, 0.6581], ["O", "1a", 0.9626, 0.7913, 0.8459], ["O", "1a", 0.969, 0.8418, 0.1692]], "relaxed_in": "r²SCAN+U (U = 2.4 eV on Ni and 3 eV on W)", "starting_structure": "a calculated one from the Materials Project"}, "values": {"infrared_active_lines": 99, "strongest_line_cm-1": 832, "its_intensity_km_per_mol": 7427, "total_intensity_km_per_mol": 47045, "highest_polar_longitudinal_frequency_cm-1": 1322, "lines": [{"frequency_cm-1": 56, "symmetry": "A", "relative_intensity": 0, "raman_active": true, "kinetic_energy": "O 82%", "motion": "turns PO₄ groups"}, {"frequency_cm-1": 70, "symmetry": "A", "relative_intensity": 0, "raman_active": true, "kinetic_energy": "O 85%", "motion": "turns PO₄ groups"}, {"frequency_cm-1": 108, "symmetry": "A", "relative_intensity": 0, "raman_active": true, "kinetic_energy": "O 67%, W 20%"}, {"frequency_cm-1": 109, "symmetry": "A", "relative_intensity": 0, "raman_active": true, "kinetic_energy": "O 55%, W 31%"}, {"frequency_cm-1": 112, "symmetry": "A", "relative_intensity": 0, "raman_active": true, "kinetic_energy": "O 47%, W 42%"}, {"frequency_cm-1": 119, "symmetry": "A", "relative_intensity": 0, "raman_active": true, "kinetic_energy": "O 45%, W 44%"}, {"frequency_cm-1": 124, "symmetry": "A", "relative_intensity": 0, "raman_active": true, "kinetic_energy": "O 56%, W 28%"}, {"frequency_cm-1": 127, "symmetry": "A", "relative_intensity": 0, "raman_active": true, "kinetic_energy": "O 54%, W 24%, P 18%"}, {"frequency_cm-1": 131, "symmetry": "A", "relative_intensity": 0, "raman_active": true, "kinetic_energy": "O 74%, W 17%"}, {"frequency_cm-1": 134, "symmetry": "A", "relative_intensity": 0, "raman_active": true, "kinetic_energy": "O 59%, W 21%, P 20%"}, {"frequency_cm-1": 140, "symmetry": "A", "relative_intensity": 0, "raman_active": true, "kinetic_energy": "O 55%, W 27%"}, {"frequency_cm-1": 142, "symmetry": "A", "relative_intensity": 0, "raman_active": true, "kinetic_energy": "O 48%, W 33%, P 17%"}, {"frequency_cm-1": 144, "symmetry": "A", "relative_intensity": 0, "raman_active": true, "kinetic_energy": "O 71%"}, {"frequency_cm-1": 150, "symmetry": "A", "relative_intensity": 0, "raman_active": true, "kinetic_energy": "O 62%, W 18%, P 17%"}, {"frequency_cm-1": 162, "symmetry": "A", "relative_intensity": 1, "raman_active": true, "kinetic_energy": "O 60%, W 18%"}, {"frequency_cm-1": 166, "symmetry": "A", "relative_intensity": 0, "raman_active": true, "kinetic_energy": "O 47%, W 25%"}, {"frequency_cm-1": 171, "symmetry": "A", "relative_intensity": 0, "raman_active": true, "kinetic_energy": "O 43%, W 23%, Ni 18%"}, {"frequency_cm-1": 177, "symmetry": "A", "relative_intensity": 0, "raman_active": true, "kinetic_energy": "O 68%"}, {"frequency_cm-1": 187, "symmetry": "A", "relative_intensity": 0, "raman_active": true, "kinetic_energy": "O 73%"}, {"frequency_cm-1": 202, "symmetry": "A", "relative_intensity": 2, "raman_active": true, "kinetic_energy": "O 80%"}, {"frequency_cm-1": 205, "symmetry": "A", "relative_intensity": 2, "raman_active": true, "kinetic_energy": "O 72%, W 17%"}, {"frequency_cm-1": 207, "symmetry": "A", "relative_intensity": 1, "raman_active": true, "kinetic_energy": "O 82%", "motion": "turns PO₄ groups"}, {"frequency_cm-1": 220, "symmetry": "A", "relative_intensity": 2, "raman_active": true, "kinetic_energy": "O 71%, W 18%"}, {"frequency_cm-1": 224, "symmetry": "A", "relative_intensity": 1, "raman_active": true, "kinetic_energy": "O 74%"}, {"frequency_cm-1": 228, "symmetry": "A", "relative_intensity": 1, "raman_active": true, "kinetic_energy": "O 75%"}, {"frequency_cm-1": 232, "symmetry": "A", "relative_intensity": 0, "raman_active": true, "kinetic_energy": "O 67%"}, {"frequency_cm-1": 238, "symmetry": "A", "relative_intensity": 2, "raman_active": true, "kinetic_energy": "O 70%, W 19%"}, {"frequency_cm-1": 247, "symmetry": "A", "relative_intensity": 0, "raman_active": true, "kinetic_energy": "O 72%"}, {"frequency_cm-1": 251, "symmetry": "A", "relative_intensity": 7, "raman_active": true, "kinetic_energy": "O 71%"}, {"frequency_cm-1": 260, "symmetry": "A", "relative_intensity": 4, "raman_active": true, "kinetic_energy": "O 64%, Ni 18%"}, {"frequency_cm-1": 269, "symmetry": "A", "relative_intensity": 1, "raman_active": true, "kinetic_energy": "O 73%"}, {"frequency_cm-1": 276, "symmetry": "A", "relative_intensity": 7, "raman_active": true, "kinetic_energy": "O 56%, Ni 20%"}, {"frequency_cm-1": 282, "symmetry": "A", "relative_intensity": 9, "raman_active": true, "kinetic_energy": "O 59%, Ni 24%"}, {"frequency_cm-1": 288, "symmetry": "A", "relative_intensity": 4, "raman_active": true, "kinetic_energy": "O 86%"}, {"frequency_cm-1": 297, "symmetry": "A", "relative_intensity": 2, "raman_active": true, "kinetic_energy": "O 76%"}, {"frequency_cm-1": 307, "symmetry": "A", "relative_intensity": 10, "raman_active": true, "kinetic_energy": "O 78%"}, {"frequency_cm-1": 312, "symmetry": "A", "relative_intensity": 3, "raman_active": true, "kinetic_energy": "O 78%"}, {"frequency_cm-1": 320, "symmetry": "A", "relative_intensity": 11, "raman_active": true, "kinetic_energy": "O 79%"}, {"frequency_cm-1": 325, "symmetry": "A", "relative_intensity": 8, "raman_active": true, "kinetic_energy": "O 86%"}, {"frequency_cm-1": 333, "symmetry": "A", "relative_intensity": 11, "raman_active": true, "kinetic_energy": "O 83%"}, {"frequency_cm-1": 340, "symmetry": "A", "relative_intensity": 8, "raman_active": true, "kinetic_energy": "O 85%"}, {"frequency_cm-1": 344, "symmetry": "A", "relative_intensity": 22, "raman_active": true, "kinetic_energy": "O 86%"}, {"frequency_cm-1": 361, "symmetry": "A", "relative_intensity": 2, "raman_active": true, "kinetic_energy": "O 88%"}, {"frequency_cm-1": 365, "symmetry": "A", "relative_intensity": 3, "raman_active": true, "kinetic_energy": "O 88%"}, {"frequency_cm-1": 368, "symmetry": "A", "relative_intensity": 1, "raman_active": true, "kinetic_energy": "O 85%"}, {"frequency_cm-1": 379, "symmetry": "A", "relative_intensity": 4, "raman_active": true, "kinetic_energy": "O 96%", "motion": "bends PO₄ groups"}, {"frequency_cm-1": 385, "symmetry": "A", "relative_intensity": 0, "raman_active": true, "kinetic_energy": "O 93%", "motion": "bends PO₄ groups"}, {"frequency_cm-1": 398, "symmetry": "A", "relative_intensity": 1, "raman_active": true, "kinetic_energy": "O 93%", "motion": "bends PO₄ groups"}, {"frequency_cm-1": 408, "symmetry": "A", "relative_intensity": 1, "raman_active": true, "kinetic_energy": "O 95%", "motion": "bends PO₄ groups"}, {"frequency_cm-1": 415, "symmetry": "A", "relative_intensity": 1, "raman_active": true, "kinetic_energy": "O 95%", "motion": "bends PO₄ groups"}, {"frequency_cm-1": 417, "symmetry": "A", "relative_intensity": 0, "raman_active": true, "kinetic_energy": "O 93%", "motion": "bends PO₄ groups"}, {"frequency_cm-1": 423, "symmetry": "A", "relative_intensity": 0, "raman_active": true, "kinetic_energy": "O 96%", "motion": "bends PO₄ groups"}, {"frequency_cm-1": 429, "symmetry": "A", "relative_intensity": 1, "raman_active": true, "kinetic_energy": "O 93%", "motion": "bends PO₄ groups"}, {"frequency_cm-1": 437, "symmetry": "A", "relative_intensity": 0, "raman_active": true, "kinetic_energy": "O 94%", "motion": "bends PO₄ groups"}, {"frequency_cm-1": 442, "symmetry": "A", "relative_intensity": 0, "raman_active": true, "kinetic_energy": "O 94%", "motion": "bends PO₄ groups"}, {"frequency_cm-1": 447, "symmetry": "A", "relative_intensity": 0, "raman_active": true, "kinetic_energy": "O 94%", "motion": "bends PO₄ groups"}, {"frequency_cm-1": 453, "symmetry": "A", "relative_intensity": 1, "raman_active": true, "kinetic_energy": "O 92%", "motion": "bends PO₄ groups"}, {"frequency_cm-1": 524, "symmetry": "A", "relative_intensity": 3, "raman_active": true, "kinetic_energy": "O 64%, P 35%", "motion": "bends PO₄ groups"}, {"frequency_cm-1": 529, "symmetry": "A", "relative_intensity": 1, "raman_active": true, "kinetic_energy": "O 65%, P 34%", "motion": "bends PO₄ groups"}, {"frequency_cm-1": 537, "symmetry": "A", "relative_intensity": 1, "raman_active": true, "kinetic_energy": "O 61%, P 36%", "motion": "bends PO₄ groups"}, {"frequency_cm-1": 548, "symmetry": "A", "relative_intensity": 4, "raman_active": true, "kinetic_energy": "O 62%, P 35%", "motion": "bends PO₄ groups"}, {"frequency_cm-1": 552, "symmetry": "A", "relative_intensity": 3, "raman_active": true, "kinetic_energy": "O 54%, P 43%", "motion": "bends PO₄ groups"}, {"frequency_cm-1": 555, "symmetry": "A", "relative_intensity": 0, "raman_active": true, "kinetic_energy": "O 64%, P 35%", "motion": "bends PO₄ groups"}, {"frequency_cm-1": 562, "symmetry": "A", "relative_intensity": 1, "raman_active": true, "kinetic_energy": "O 50%, P 48%", "motion": "bends PO₄ groups"}, {"frequency_cm-1": 568, "symmetry": "A", "relative_intensity": 1, "raman_active": true, "kinetic_energy": "O 55%, P 44%", "motion": "bends PO₄ groups"}, {"frequency_cm-1": 580, "symmetry": "A", "relative_intensity": 0, "raman_active": true, "kinetic_energy": "O 56%, P 41%", "motion": "bends PO₄ groups"}, {"frequency_cm-1": 584, "symmetry": "A", "relative_intensity": 0, "raman_active": true, "kinetic_energy": "O 53%, P 42%", "motion": "bends PO₄ groups"}, {"frequency_cm-1": 593, "symmetry": "A", "relative_intensity": 0, "raman_active": true, "kinetic_energy": "P 49%, O 48%", "motion": "bends PO₄ groups"}, {"frequency_cm-1": 599, "symmetry": "A", "relative_intensity": 0, "raman_active": true, "kinetic_energy": "P 47%, O 45%", "motion": "bends PO₄ groups"}, {"frequency_cm-1": 621, "symmetry": "A", "relative_intensity": 3, "raman_active": true, "kinetic_energy": "O 54%, P 44%", "motion": "bends PO₄ groups"}, {"frequency_cm-1": 629, "symmetry": "A", "relative_intensity": 4, "raman_active": true, "kinetic_energy": "O 52%, P 45%", "motion": "bends PO₄ groups"}, {"frequency_cm-1": 632, "symmetry": "A", "relative_intensity": 4, "raman_active": true, "kinetic_energy": "O 52%, P 46%", "motion": "bends PO₄ groups"}, {"frequency_cm-1": 647, "symmetry": "A", "relative_intensity": 1, "raman_active": true, "kinetic_energy": "O 56%, P 39%", "motion": "bends PO₄ groups"}, {"frequency_cm-1": 654, "symmetry": "A", "relative_intensity": 1, "raman_active": true, "kinetic_energy": "O 55%, P 40%", "motion": "bends PO₄ groups"}, {"frequency_cm-1": 662, "symmetry": "A", "relative_intensity": 0, "raman_active": true, "kinetic_energy": "O 56%, P 38%", "motion": "bends PO₄ groups"}, {"frequency_cm-1": 825, "symmetry": "A", "relative_intensity": 62, "raman_active": true, "kinetic_energy": "O 75%, P 25%", "motion": "stretches P–O antisymmetrically"}, {"frequency_cm-1": 832, "symmetry": "A", "relative_intensity": 100, "raman_active": true, "kinetic_energy": "O 78%, P 22%", "motion": "stretches P–O antisymmetrically"}, {"frequency_cm-1": 850, "symmetry": "A", "relative_intensity": 37, "raman_active": true, "kinetic_energy": "O 77%, P 23%", "motion": "stretches P–O antisymmetrically"}, {"frequency_cm-1": 877, "symmetry": "A", "relative_intensity": 12, "raman_active": true, "kinetic_energy": "O 81%, P 19%", "motion": "stretches P–O antisymmetrically"}, {"frequency_cm-1": 884, "symmetry": "A", "relative_intensity": 14, "raman_active": true, "kinetic_energy": "O 81%, P 19%", "motion": "stretches P–O antisymmetrically"}, {"frequency_cm-1": 915, "symmetry": "A", "relative_intensity": 26, "raman_active": true, "kinetic_energy": "O 71%, P 29%", "motion": "stretches P–O antisymmetrically"}, {"frequency_cm-1": 933, "symmetry": "A", "relative_intensity": 37, "raman_active": true, "kinetic_energy": "O 75%, P 25%", "motion": "stretches P–O antisymmetrically"}, {"frequency_cm-1": 941, "symmetry": "A", "relative_intensity": 39, "raman_active": true, "kinetic_energy": "O 71%, P 29%", "motion": "stretches P–O antisymmetrically"}, {"frequency_cm-1": 962, "symmetry": "A", "relative_intensity": 22, "raman_active": true, "kinetic_energy": "O 71%, P 29%", "motion": "stretches P–O antisymmetrically"}, {"frequency_cm-1": 995, "symmetry": "A", "relative_intensity": 13, "raman_active": true, "kinetic_energy": "O 71%, P 29%", "motion": "stretches P–O antisymmetrically"}, {"frequency_cm-1": 1040, "symmetry": "A", "relative_intensity": 7, "raman_active": true, "kinetic_energy": "O 93%", "motion": "stretches P–O"}, {"frequency_cm-1": 1046, "symmetry": "A", "relative_intensity": 3, "raman_active": true, "kinetic_energy": "O 95%", "motion": "stretches P–O"}, {"frequency_cm-1": 1064, "symmetry": "A", "relative_intensity": 4, "raman_active": true, "kinetic_energy": "O 96%", "motion": "stretches P–O"}, {"frequency_cm-1": 1072, "symmetry": "A", "relative_intensity": 11, "raman_active": true, "kinetic_energy": "O 94%", "motion": "stretches P–O"}, {"frequency_cm-1": 1099, "symmetry": "A", "relative_intensity": 6, "raman_active": true, "kinetic_energy": "O 90%", "motion": "stretches P–O"}, {"frequency_cm-1": 1101, "symmetry": "A", "relative_intensity": 0, "raman_active": true, "kinetic_energy": "O 96%", "motion": "stretches P–O"}, {"frequency_cm-1": 1146, "symmetry": "A", "relative_intensity": 2, "raman_active": true, "kinetic_energy": "O 76%, P 24%", "motion": "stretches P–O antisymmetrically"}, {"frequency_cm-1": 1188, "symmetry": "A", "relative_intensity": 5, "raman_active": true, "kinetic_energy": "O 78%, P 22%", "motion": "stretches P–O antisymmetrically"}, {"frequency_cm-1": 1224, "symmetry": "A", "relative_intensity": 5, "raman_active": true, "kinetic_energy": "O 62%, P 37%", "motion": "stretches P–O antisymmetrically"}, {"frequency_cm-1": 1239, "symmetry": "A", "relative_intensity": 1, "raman_active": true, "kinetic_energy": "O 63%, P 37%", "motion": "stretches P–O antisymmetrically"}, {"frequency_cm-1": 1251, "symmetry": "A", "relative_intensity": 13, "raman_active": true, "kinetic_energy": "O 62%, P 38%", "motion": "stretches P–O antisymmetrically"}, {"frequency_cm-1": 1259, "symmetry": "A", "relative_intensity": 18, "raman_active": true, "kinetic_energy": "O 61%, P 39%", "motion": "stretches P–O antisymmetrically"}, {"frequency_cm-1": 1264, "symmetry": "A", "relative_intensity": 18, "raman_active": true, "kinetic_energy": "O 62%, P 38%", "motion": "stretches P–O antisymmetrically"}, {"frequency_cm-1": 1321, "symmetry": "A", "relative_intensity": 0, "raman_active": true, "kinetic_energy": "O 61%, P 39%", "motion": "stretches P–O antisymmetrically"}]}, "ground_state": {"method": "r²SCAN+U", "program": "dft", "energy_above_hull_meV_per_atom": 20, "magnetic_order": "ferrimagnetic", "kind_of_order_is_decided_in_this_method": false}, "notes_on_the_results": {"notes": ["The Born charges, as means over directions and each element's atoms, are 2.49 for Ni, 7.01 for W, 4.51 for P and −2.11 for O. A line's dipole needn't follow from the mean Born charges, since their principal values run from 2.84 to 6.23 for P and from −5.77 to −0.65 for O.", "The remaining notes are on the crystal's structure and ground state.", "The crystal's relaxation began in space group R3 with 34 atoms in the primitive cell, and didn't keep that symmetry."]}, "run_times": {"this_property": ["r²SCAN+U finite-difference Γ-point phonons with their ground state (34 atoms, 60 k-points, spin-polarised): 5.2 h on 16 vCPUs (AMD EPYC).", "r²SCAN+U single point with Berry-phase polarisation, 205 runs (34 atoms, 5×5×5 k-mesh, spin-polarised): 64 s to 3.7 min each on 16 vCPUs, summing to 5.8 h.", "HSE06 single point (34 atoms, 3×3×3 k-mesh, spin-polarised): 19 min on 16 vCPUs (AMD EPYC).", "HSE06 DFPT permittivity and Born charges with their ground state (34 atoms, 3×3×3 k-mesh, further k-points of its own for the field's response, spin-polarised): 36 min on 32 vCPUs (Intel Xeon).", "Together these used 201 vCPU-hours."]}}